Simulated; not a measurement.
{"formula": "Mn4Co3", "space_group": "R-3", "property": "Bader charges", "method": {"name": "r²SCAN, with Bader's analysis of the density", "program": "our DFT code", "known_error": "In our tests on over 100 crystals, our DFT code's and VASP's mean charges of an element differed by 0.01 e in the median, and by about 0.3 e at most, in perchlorates, where our DFT code's match a calculation with all the electrons."}, "notes": ["Sites are numbered by element in the order of the structure's list, and are given only where an element's atoms differ by 0.05 e or more.", "A Bader charge is not an oxidation state: in a salt it's usually smaller, and in an alloy it also counts how the atoms share the space.", "Our own script averages the atoms' charges, and gives any maximum of the density on a bond between two like atoms of a non-metal or metalloid to those atoms.", "Electrons between the atoms, as in an electride, count as an atom's unless the density has a maximum there.", "The remaining notes are on the crystal's structure and ground state.", "r²SCAN puts the magnetic metals Cr, Fe and Co too low in energy beside many of their compounds, so one that has been made can seem unstable, most of all where that element is among its competing phases.", "r²SCAN can give a metal moments that are too large, or that the real one lacks, and can choose the wrong order.", "r²SCAN's large moments on Mn made several metals' volumes over 5% too large in our tests."], "values": {"mean_charges_e": {"Mn": 0.37, "Co": -0.49}, "charges_of_unlike_sites_e": {"Mn1": 0.09, "Mn2": 0.35, "Mn3": 0.42}, "mean_basin_volumes_Å3": {"Mn": 11.2, "Co": 12.8}}, "structure": {"cell": {"a": 10.756, "c": 4.986}, "sites": [["Mn", "3a", 0, 0, 0], ["Mn", "3b", 0, 0, 0.5], ["Mn", "18f", 0.0493, 0.2446, 0.1713], ["Co", "18f", 0.0484, 0.2365, 0.6704]], "relaxed_in": "r²SCAN", "starting_structure": "a calculated one from the Alexandria database"}, "ground_state": {"method": "r²SCAN", "program": "our DFT code", "energy_above_hull_meV_per_atom": 49, "magnetic_order": "ferrimagnetic"}, "run_times": {"this_property": ["Our DFT code, r²SCAN single point with Bader charges (14 atoms, 640 k-points, spin-polarised): 63 s on 16 vCPUs (AMD EPYC)."]}}